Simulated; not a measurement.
{"formula": "Ba2CaPdO6", "space_group": "Fm-3m", "property": "orbital make-up of the electronic states", "method": {"name": "r²SCAN, with Löwdin's projections of the states", "program": "our DFT code", "known_error": "In our tests on 61 crystals, our DFT code and VASP agreed within 0.05 eV on a centre and 1 point on a share nine times in ten, but another choice of orbitals often changes a share by 10 to 60% of itself, and typically moves a centre by 0.1 eV, or by 0.3 for an early metal's d and 0.7 for a metal's p."}, "notes": ["Our DFT code projects the states on free atoms' orbitals, made orthogonal by Löwdin's method, and our own script averages over energy, so counts and shares are approximate.", "A shell's centre is the mean energy of the middle 80% of its filled states, over all its element's atoms, and its marks are the means around their 10% and 90% points. Its count includes its share of the bonds, so a formally empty shell has one too.", "What a shell has below the lowest energy that is counted, as in the 2s bands of N, O and F, is left out, so its count can be short.", "Energies are from the Fermi level, and states are counted down to −12 eV, or −17 for Ba 5p. A shell may have gaps between its marks, so its centre is a mean and needn't be a level. Weight in a distant band can pull a mark far out, and the centre too.", "Densities of states are of both spins, and are converged to about 5%, except beside narrow peaks and in dips. Those at the Fermi level are averaged over about 0.1 eV, so beside a steep edge they take in its tail.", "The rest of the states lies in shells that aren't named, such as most elements' outer s, or in no orbital, as between the atoms. Most metals' empty p shells aren't projected on, so their neighbours' counts and shares take in part of that weight.", "The empty d shells of Ba and Ca are projected on for the shares, and not for the counts.", "The d shells of Ba and Ca are wide enough to take in part of the neighbours' states, so their weight at the Fermi level can be too high.", "These states are calculated without spin–orbit coupling, which would split Ba 5p.", "The remaining notes are on the crystal's structure and ground state.", "Without a U, r²SCAN can turn an insulating oxide or halide with moments into a metal.", "r²SCAN can give a metal moments that are too large, or that the real one lacks, and can choose the wrong order."], "structure": {"cell": {"a": 8.362}, "sites": [["Ba", "8c", 0.25, 0.25, 0.25], ["Ca", "4a", 0, 0, 0], ["Pd", "4b", 0.5, 0.5, 0.5], ["O", "24e", 0.2674, 0, 0]], "relaxed_in": "r²SCAN", "starting_structure": "a calculated one from the Open Quantum Materials Database"}, "values": {"filled_shells": {"Ba 5p": {"electrons_per_atom": 5.9, "centre_eV": -10.74, "lower_mark_eV": -11.0, "upper_mark_eV": -10.3}, "Pd 4d": {"electrons_per_atom": 7.5, "centre_eV": -4.86, "lower_mark_eV": -5.8, "upper_mark_eV": -1.0}, "O 2p": {"electrons_per_atom": 5.1, "centre_eV": -1.8, "lower_mark_eV": -4.8, "upper_mark_eV": -0.5}}, "states_at_the_fermi_level_per_eV_per_atom": 0.74, "mean_states_per_eV_per_atom_in_ranges_from_the_fermi_level": {"−1.5 to 0 eV": 1.17, "−0.3 to 0 eV": 0.61, "0 to 0.3 eV": 0.64, "0 to 1.5 eV": 0.13}, "shares_at_the_fermi_level_percent": {"O 2p": 77, "Pd 4d": 17, "Ba 5d": 3, "Ca 3d": 1, "the rest": 3}, "states_at_the_fermi_level_per_eV_per_atom_of_its_element": {"Ba 5d": 0.12, "Ca 3d": 0.05, "Pd 4d": 1.24, "O 2p": 0.95}}, "ground_state": {"method": "r²SCAN", "program": "our DFT code", "energy_above_hull_meV_per_atom": 91, "magnetic_order": "ferromagnetic"}, "notes_on_the_results": {"notes": ["Within 1.5 eV of the Fermi level the density of states, per eV and atom and averaged over about 0.1 eV, is highest (1.55) at −0.65 eV. It stays above half of that from −1.68 to −0.38 eV, which reaches beyond those 1.5 eV. Within 1.5 eV of the Fermi level it is lowest (0.000) at +1.30 eV.", "The remaining notes are on the crystal's structure and ground state.", "The crystal's relaxation began in space group P2_1/c with 20 atoms in the primitive cell, and ended within 0.03 Å of the higher symmetry of space group Fm-3m."]}, "run_times": {"this_property": ["Our DFT code, r²SCAN single point with density of states, 2 runs (20 atoms, 180 k-points, 968-point k-mesh for the density of states, spin-polarised): 2.7 to 3.0 min each on 16 vCPUs (Intel Xeon).", "Of these, the runs added for the analysis of the shells (methods run: r²SCAN) used 43 vCPU-minutes.", "Of these, the runs added for the analysis of the Fermi level (methods run: r²SCAN) used 47 vCPU-minutes.", "A calculation may also rest on runs that weren't added for it."]}}